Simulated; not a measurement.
{"formula": "Ti8Al4CO3", "space_group": "P-3m1", "property": "relaxed structure and formation energy", "method": {"name": "r²SCAN", "program": "dft", "known_error": "On alloys and other crystals with few anions or none in our tests, it missed measured formation enthalpies by 0.05 eV per atom and volumes by 1.5% on average. Its competing phases and elements may have used any of our builds. Put on one zero, their energies agreed within 0.13 meV per atom in nine of ten, but about one magnetic run in fifty ended in another state."}, "notes": ["A learned potential took the relaxation's first steps, and DFT finished it. No distortion of lower symmetry was looked for, except any that an order of spins or orbitals brings, so the crystal may be unstable against one.", "The hull is built from a list of measured and predicted phases of these elements, in the same method. Most of those were relaxed by a learned potential and then loosely by DFT, which in a few left the potential's cell as it was.", "In our tests the cohesive energies of 22 transition metals missed by 0.4 eV per atom on average, and a compound carries its elements' errors in proportion.", "The states at the Fermi level are averaged over about 0.1 eV.", "A label such as Ti1 counts that element's sites, in the structure's order.", "The formation energy is relative to ω-Ti (lower in r²SCAN than its usual form), fcc Al, graphite and O₂ molecules.", "Our list of phases has no other structure of this formula, so none was compared."], "structure": {"cell": {"a": 2.949, "c": 27.817}, "sites": [["Ti", "2d", "1/3", "2/3", 0.0424], ["Ti", "2d", "1/3", "2/3", 0.2039], ["Ti", "2d", "1/3", "2/3", 0.5464], ["Ti", "2d", "1/3", "2/3", 0.7039], ["Al", "2d", "1/3", "2/3", 0.3749], ["Al", "2d", "1/3", "2/3", 0.8747], ["C", "1a", 0, 0, 0], ["O", "1b", 0, 0, 0.5], ["O", "2c", 0, 0, 0.2499]], "relaxed_in": "r²SCAN", "before_relaxation": {"source": "a calculated one, made by putting other elements into a structure from the Materials Project or the Crystallography Open Database and relaxing it with the learned potential PET-OMat", "space_group": "P-3m1", "cell": {"a": 2.984, "c": 27.617}, "sites": [["Ti", "2d", "1/3", "2/3", 0.0424], ["Ti", "2d", "1/3", "2/3", 0.2045], ["Ti", "2d", "1/3", "2/3", 0.5458], ["Ti", "2d", "1/3", "2/3", 0.7037], ["Al", "2d", "1/3", "2/3", 0.3752], ["Al", "2d", "1/3", "2/3", 0.8747], ["C", "1a", 0, 0, 0], ["O", "1b", 0, 0, 0.5], ["O", "2c", 0, 0, 0.2502]]}}, "values": {"formation_energy_eV_per_atom": -1.384, "energy_above_hull_meV_per_atom": 73, "cohesive_energy_eV_per_atom": 5.63, "band_gap_eV": 0.0, "states_at_fermi_level_per_eV_per_atom": 0.55, "unenhanced_sommerfeld_coefficient_mJ_per_K2_per_mol_of_atoms": 1.31, "density_g_per_cm3": 4.37, "volume_Å3_per_atom": 13.09, "magnetic_order": "none", "dimensions_of_bonding": 3, "is_polar": false, "nearest_neighbours_Å": {"Ti–C": 2.07, "Ti–O": 2.13, "Ti–Al": 2.77}, "neighbours": {"Ti1": "3 C at 2.07 Å, 3 Al at 2.87 Å and 9 Ti (3 at 2.91 and 6 at 2.95 Å)", "Ti2, Ti3 and Ti4": "3 O at 2.13 to 2.14 Å, 3 Al at 2.77 to 2.78 Å and 9 Ti at 2.95 to 3.09 Å", "Al1": "6 Ti (3 at 2.77 and 3 at 2.78 Å) and 6 Al at 2.95 Å [anticuboctahedron]", "Al2": "6 Ti (3 at 2.77 and 3 at 2.87 Å) and 6 Al at 2.95 Å [anticuboctahedron]", "C": "6 Ti at 2.07 Å [CTi₆ octahedron]", "O1 and O2": "6 Ti at 2.13 to 2.14 Å [OTi₆ octahedron]"}, "lowest_mixture_of_other_formulas": [{"formula": "Ti3Al2O", "space_group": "P4_132", "share_of_atoms": 0.725, "formation_energy_eV_per_atom": -1.285, "structure_is_from": "Alexandria"}, {"formula": "Ti6C3O2", "space_group": "C2/m", "share_of_atoms": 0.229, "formation_energy_eV_per_atom": -1.682, "structure_is_from": "Alexandria"}, {"formula": "TiO", "space_group": "P-62m", "share_of_atoms": 0.025, "formation_energy_eV_per_atom": -2.804, "structure_is_from": "the Materials Project"}, {"formula": "Al2O3", "space_group": "R-3c", "share_of_atoms": 0.021, "formation_energy_eV_per_atom": -3.308, "structure_is_from": "the Materials Project"}], "energy_above_that_mixture_meV_per_atom": 73}, "notes_on_the_results": {"notes": ["Through its 3 C, Ti1 shares edges with 3 Ti, and corners with 9 Ti (Ti–C–Ti 91 to 180°). Through their 3 O, Ti2 to Ti4 each share edges with 3 Ti, and corners with 9 Ti (Ti–O–Ti 87 to 180°). That count leaves out Al.", "No lower state came from starting with parallel or opposed spins."]}, "run_times": {"relaxation_and_ground_state": ["The learned potential PET-MAD, first guess at the structure, which DFT may not use (16 atoms): 14 s on 4 vCPUs (AMD EPYC).", "r²SCAN single point, 10 runs (16 atoms): from 9 s (144 k-points, light settings) to 27 s (144 k-points, spin-polarised, light settings) on 4 vCPUs (AMD EPYC), summing to 3.3 min.", "r²SCAN single point, 2 runs: 8 s (16 atoms, 576 k-points) and 34 s (32 atoms, 72 k-points, spin-polarised, light settings) on 16 vCPUs (AMD EPYC).", "r²SCAN relaxation (16 atoms, 225 k-points, 6 steps): 10 s on 16 vCPUs (AMD EPYC).", "r²SCAN single point with band energies (16 atoms, 338 k-points, bands at 122 k-points): 11 s on 16 vCPUs (AMD EPYC).", "Together these used 31 vCPU-minutes."]}}